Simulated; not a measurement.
{"formula": "RbK2IrH6", "space_group": "Fm-3m", "property": "lattice thermal conductivity", "of": {"temperature_K": 300}, "method": {"name": "harmonic phonons by finite displacements in r²SCAN", "program": "Our DFT code for the forces and phonopy 4.13 for the interpolation, with our own scripts for the force constants and sums", "known_error": "In our tests of r²SCAN, 11 of 136 crystals with a measured structure had an imaginary mode, and in 7 crystals whose lowest mode was at 20i to 73i cm⁻¹, VASP's lay within 9 cm⁻¹ of it."}, "notes": ["The values leave out spin–orbit coupling.", "The remaining notes are on the crystal's structure and ground state.", "The gap in r²SCAN is typically 20 to 30% too narrow, by our tests.", "With spin–orbit coupling a gap in r²SCAN is usually too narrow, so it needn't be nearer the real one than the gap without."], "caution": "Some of these results are doubtful; see the notes after them.", "structure": {"cell": {"a": 8.496}, "sites": [["Rb", "4a", 0, 0, 0], ["K", "8c", 0.25, 0.25, 0.25], ["Ir", "4b", 0.5, 0.5, 0.5], ["H", "24e", 0.3039, 0, 0]], "relaxed_in": "r²SCAN", "starting_structure": "a calculated one from the Alexandria database"}, "values": {"conductivity_W_per_m_K": null}, "ground_state": {"method": "r²SCAN", "program": "our DFT code", "energy_above_hull_meV_per_atom": 17, "magnetic_order": "none"}, "notes_on_the_results": {"notes": ["No conductivity was calculated, since the Boltzmann equation needs every phonon to be real.", "There are imaginary modes at 8 of the 8 wavevectors that were calculated. The lowest calculated mode is 137i cm⁻¹ at Γ. It has 100% of its kinetic energy on H. H moves furthest. So the crystal would distort at 0 K, unless zero-point motion prevents it. Heat can make such a structure stable, which harmonic phonons can't show."]}, "run_times": {"this_property": ["Our DFT code, r²SCAN single point, 13 runs: from 6 s (10 atoms, 4×4×4 k-mesh) to 36 s (20 atoms, 32 k-points) on 4 vCPUs (Intel Xeon), summing to 4.5 min.", "Our DFT code, r²SCAN single point, 27 runs (40 atoms, 16 k-points): 7 to 29 s each on 16 vCPUs (Intel Xeon), summing to 6.4 min.", "Our DFT code, r²SCAN DFPT permittivity and Born charges with their ground state (10 atoms, 4×4×4 k-mesh, further k-points of its own for the field's response): 23 s on 4 vCPUs (Intel Xeon).", "phonopy, phonon spectrum and thermal properties from given force constants (10 atoms): 2 s on 4 vCPUs (AMD EPYC).", "phonopy, phonon density of states from given force constants (10 atoms): 3 s on 4 vCPUs (AMD EPYC).", "Together these used 2.0 vCPU-hours."]}}